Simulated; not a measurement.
{"formula": "YNiRhGa2", "space_group": "I-4m2", "property": "relaxed structure and formation energy", "method": {"name": "r²SCAN", "program": "dft", "known_error": "On alloys and other crystals with few anions or none in our tests, it missed measured formation enthalpies by 0.05 eV per atom and volumes by 1.5% on average. Its competing phases and elements may have used any of our builds. Put on one zero, their energies agreed within 0.13 meV per atom in nine of ten, but about one magnetic run in fifty ended in another state."}, "notes": ["A learned potential took the relaxation's first steps, and DFT finished it. No distortion of lower symmetry was looked for, except any that an order of spins or orbitals brings, so the crystal may be unstable against one.", "The hull is built from a list of measured and predicted phases of these elements, in the same method. Most of those were relaxed by a learned potential and then loosely by DFT, which in a few left the potential's cell as it was.", "In our tests the cohesive energies of 22 transition metals missed by 0.4 eV per atom on average, and a compound carries its elements' errors in proportion.", "The states at the Fermi level are averaged over about 0.1 eV.", "The formation energy is relative to hcp Y (ferromagnetic in r²SCAN, unlike the real metal; the moments lower that metal by about 40 meV per Y atom), ferromagnetic fcc Ni, fcc Rh and α-Ga."], "values": {"formation_energy_eV_per_atom": -0.723, "energy_above_hull_meV_per_atom": 39, "cohesive_energy_eV_per_atom": 4.7, "band_gap_eV": 0.0, "states_at_fermi_level_per_eV_per_atom": 0.46, "unenhanced_sommerfeld_coefficient_mJ_per_K2_per_mol_of_atoms": 1.08, "density_g_per_cm3": 7.69, "volume_Å3_per_atom": 16.84, "magnetic_order": "none", "dimensions_of_bonding": 3, "is_polar": false, "nearest_neighbours_Å": {"Ni–Ga": 2.41, "Rh–Ga": 2.41, "Y–Ga": 3.13}, "neighbours": {"Y": "8 Ga at 3.13 Å, 4 Ni at 3.27 Å and 4 Rh at 3.27 Å", "Ni": "4 Ga at 2.41 Å, 4 Rh at 2.86 Å and 4 Y at 3.27 Å [distorted cuboctahedron]", "Rh": "4 Ga at 2.41 Å, 4 Ni at 2.86 Å and 4 Y at 3.27 Å [distorted cuboctahedron]", "Ga": "2 Ni at 2.41 Å, 2 Rh at 2.41 Å, 1 Ga at 2.54 Å and 4 Y at 3.13 Å"}, "lowest_mixture_of_other_formulas": [{"formula": "YNi3Ga2", "space_group": "P-62m", "share_of_atoms": 0.4, "formation_energy_eV_per_atom": -0.566, "structure_is_by_analogy": true}, {"formula": "Y2Rh3Ga5", "space_group": "Ibam", "share_of_atoms": 0.4, "formation_energy_eV_per_atom": -0.876, "structure_is_from": "OQMD"}, {"formula": "Y2Rh4Ga3", "space_group": "Cmce", "share_of_atoms": 0.12, "formation_energy_eV_per_atom": -0.909, "structure_is_from": "OQMD"}, {"formula": "YRhGa", "space_group": "Pnma", "share_of_atoms": 0.08, "formation_energy_eV_per_atom": -0.943, "structure_is_from": "the Materials Project"}], "energy_above_that_mixture_meV_per_atom": 39}, "structure": {"cell": {"a": 4.044, "c": 10.298}, "sites": [["Y", "2a", 0, 0, 0], ["Ni", "2c", 0, 0.5, 0.25], ["Rh", "2d", 0, 0.5, 0.75], ["Ga", "4e", 0, 0, 0.3768]], "relaxed_in": "r²SCAN", "before_relaxation": {"source": "a calculated one from the Alexandria database", "space_group": "I-4m2", "cell": {"a": 4.071, "c": 10.439}, "sites": [["Y", "2a", 0, 0, 0], ["Ni", "2c", 0, 0.5, 0.25], ["Rh", "2d", 0, 0.5, 0.75], ["Ga", "4e", 0, 0, 0.378]]}}, "notes_on_the_results": {"notes": ["Another structure of this formula, one built by analogy with a form of LaNiRhGa₂, in space group P4/nmm, lies 36 meV per atom below the crystal. That structure has a formation energy of −0.759 eV per atom and 16.8 Å³ per atom, and is listed with 10 atoms in its primitive cell. On its own mesh of k-points, that structure's gap is zero in r²SCAN.", "The YNi₃Ga₂ in the mixture lies 14 meV per atom below a measured form, which is in space group P6/mmm (COD 1523637).", "No lower state came from starting with parallel or opposed spins."]}, "run_times": {"relaxation_and_ground_state": ["The learned potential PET-OMat, first guess at the structure, which DFT may not use (5 atoms): 8 s on 4 vCPUs (AMD EPYC).", "r²SCAN single point, 10 runs: from 7 s (5 atoms, 400 k-points, light settings) to 67 s (10 atoms, 200 k-points, spin-polarised, light settings) on 4 vCPUs (Intel Xeon), summing to 3.4 min.", "r²SCAN single point (10 atoms, 288 k-points, spin-polarised, light settings): 11 s on 16 vCPUs (AMD EPYC).", "r²SCAN relaxation (5 atoms, 512 k-points, 5 steps): 15 s on 4 vCPUs (Intel Xeon).", "r²SCAN single point with band energies (5 atoms, 512 k-points, bands at 284 k-points): 59 s on 4 vCPUs (Intel Xeon).", "Together these used 22 vCPU-minutes."]}}